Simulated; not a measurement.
{"formula": "RaCrF6", "space_group": "C2/m", "property": "band gap", "method": {"name": "HSE06, without phonons or spin–orbit coupling, but for the values that name the coupling", "program": "dft", "known_error": "In our tests on 44 magnetic insulators of 3d metals, HSE06 missed the measured gap, mostly an edge of absorption, by 0.7 eV on average, and was usually too wide."}, "notes": ["Excitations within a partly filled d shell can absorb light far below this gap.", "That is with the moments along c, and is only an estimate, since a magnet's band edges may be other states in the two methods.", "Coordinates of k are in the reciprocal axes of the conventional cell.", "The remaining notes are on the crystal's structure and ground state.", "Nearly all the compounds of Ra from which the hull is built are copies of like elements' compounds, so a missing competing phase is likelier than usual.", "r²SCAN+U can choose the wrong magnetic order, or give one to a crystal that really has none.", "With a U, an order of the d orbitals can distort a crystal far more than it really does."], "caution": "The crystal's structure or ground state is in some doubt; see the notes after the results.", "structure": {"cell": {"a": 6.558, "b": 7.557, "c": 4.868, "beta": 102.45}, "sites": [["Ra", "2a", 0, 0, 0], ["Cr", "2d", 0, 0.5, 0.5], ["F", "4i", 0.2341, 0, 0.5771], ["F", "8j", 0.0913, 0.3325, 0.7642]], "relaxed_in": "r²SCAN+U (U = 1 eV on Cr)", "starting_structure": "a guess, made by putting other elements into another crystal's structure, with its cell estimated from like compounds, by learned potentials and a fit to DFT's volumes"}, "values": {"band_gap_eV": 3.12, "gap_type": "direct", "valence_top_at": "zone-boundary point k = (0, 1, 0)", "conduction_bottom_at": "zone-boundary point k = (0, 1, 0)", "least_direct_gap_eV": 3.12, "band_gap_with_spin_orbit_eV": 3.12, "sizes_of_the_largest_moments_within_atomic_spheres_μB": {"Cr": 1.63}}, "ground_state": {"method": "r²SCAN+U", "program": "dft", "energy_above_hull_meV_per_atom": 0, "band_gap_eV": 1.1, "band_gap_with_spin_orbit_eV": 1.1, "magnetic_order": "ferromagnetic", "kind_of_order_is_decided_in_this_method": false}, "notes_on_the_results": {"notes": ["Both edges belong to the majority spin.", "Spin–orbit coupling doesn't change the gap in r²SCAN+U on this structure, and so is taken not to change HSE06's.", "The remaining notes are on the crystal's structure and ground state.", "The crystal's relaxation began in space group R-3m with 8 atoms in the primitive cell, and didn't keep that symmetry.", "The magnetic order is undecided, since the lowest states are too close to rank with confidence.", "The gap depends on the order: in r²SCAN+U and on the same k-points, another state, with opposed spins and no net moment, has a gap that is 0.09 eV wider."]}, "run_times": {"this_property": ["HSE06 single point with band energies (8 atoms, 75 k-points, bands at 5 k-points, spin-polarised): 21 s on 16 vCPUs (AMD EPYC)."]}}